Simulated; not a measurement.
{"material": "A free film of anatase (I4₁/amd) TiO2 with (112) faces, 6 layers of cations thick, at its crystal's own lattice, with 1 × (NH3 taken up) on each face of the cell", "series": ["A free film of anatase (I4₁/amd) TiO2 with (112) faces, 6 layers of cations thick, at its crystal's own lattice, with both faces ended alike. What changes is the ending."], "method": "Plane-wave PAW DFT in VASP 6.6.1, with static nuclei and a 600 eV cutoff, on a neutral periodic film of Ti12O24H6N2 with 14 Å of vacuum and a dipole correction. It was cut from the crystal's r²SCAN+rVV10 structure (indexed on a cell of 3.775, 3.775 and 9.530 Å at 90.0°, 90.0° and 90.0°), with a face of 5.338 × 5.462 Å at 90.0°. Energies are on a 2×2 k-mesh that is shifted off Γ. Levels are on a 2×2 one with Γ, which can miss a band's edge, and so are HSE06's energies, as differences from r²SCAN+rVV10's. One-shot HSE06 is HSE06's energy and levels on r²SCAN+rVV10's orbitals, without self-consistency. There is no vibrational energy, substrate or electrode. The learned potential PET-MAD, with an electrostatic term of ours, relaxed 483 arrangements of a face on 1 cut of the crystal, with the inside held, and then 24 whole films. With its steps, r²SCAN+rVV10 relaxed 1 structure. No larger cell was searched, and no other phase unless the film fell into it. Every atom was free, with no symmetry. The other functionals' values are single points on that structure and on its crystal's. By our own marks, a film keeps its phase if at most a twentieth of its middle layers' bonds break, as few are new, and as vectors they lie within 0.35 Å of the crystal's on average. A bond that moves by over 1.2 Å counts as broken.", "known_errors": ["r²SCAN+rVV10's adsorption energies of water, with no vibrations, against 10 heats measured on oxides' powders: 39% off on average (our mark is 25%), and 10 are too large in size; the changes between them are 59% off (mark 50%), and 26 of 33 go the right way. This missed our marks.", "r²SCAN+rVV10's adsorption energies of water and ammonia, with no vibrations, against 6 from thermal desorption off single faces of TiO2 and MgO: 24% off on average (our mark is 25%), and 5 are too large in size; the changes between them are 40% off (mark 50%), and 6 of 6 go the right way. This met our marks.", "r²SCAN+rVV10's surface energies with water, against 7 measured on powders: 62% off on average (our mark is 25%), and 0 are too large in size; the changes between them are 92% off (mark 50%), and 13 of 17 go the right way. This missed our marks.", "The crystals' ionisation energies in HSE06, one-shot or self-consistent, against 9 from photoemission on oxides and GaN: 7% off on average (our mark is 10%), and 3 are too large in size; the changes between them are 71% off (mark 50%), and 24 of 27 go the right way. This missed our marks.", "A search with twice the effort, from another seed, found a lower form, by over 0.02 J/m², in 3 of 34 films with an ending or moved ions that keep their phase. The largest gain was 0.09 J/m², or 8% of their mean surface energy.", "The records give the forms so found, but a film with no such start may have missed as much.", "With hydrogen on the faces, the levels depend on which of several nearly tied arrangements is lowest. In 33 of our first 94 watered films with several forms, those within 0.1 eV of each other differed by over 0.5 eV in the vacuum's step, and by up to 1.9 eV, or 30% of an ionisation energy.", "In PBEsol, Quantum ESPRESSO's energies for each area differ from VASP's by 1.1% on average, in 82 of our bare films.", "On average over the 83 of our bare TiO2 films that had both, one-shot HSE06 differs from self-consistent HSE06 by 1.2% in the energy for each area, -0.04 eV (-0.4%) in the ionisation energy and +0.40 eV (+10.1%) in the gap.", "All these functionals put the anatase, brookite and α-PbO₂-type crystals under rutile, but calorimetry has the first two 27 and 7 meV per cation over it (Ranade et al., 2002), so comparisons of TiO2's phases are biased against rutile."], "thickness_at_the_crystal's_density_nm": 1.4, "r²SCAN+rVV10_phase": "Of the 36 bonds that its middle has as cut, it has broken 0, and it has made 0 new. As vectors they lie 0.07 Å from the crystal's. The coordination there is 5.9. So it keeps its phase.", "energies": {"about": "The film's energy over that of its crystal and the gases, for the area of its two faces, so it's their mean. The cell takes up 2 NH3, as free molecules at 0 K.", "surface_energy_J_per_m2": {"r²SCAN+rVV10": 0.391, "r²SCAN": 0.291, "PBEsol": 0.186, "LDA": 0.191, "one-shot HSE06": 0.242, "HSE06": 0.25, "spread_as_percent_of_the_main_value": 52}, "the_compound's_usual_phase": "rutile (P4₂/mnm)", "the_film's_energy_over_that_phase's_crystal_and_the_gases_meV_per_cation": {"r²SCAN+rVV10": 114.2, "r²SCAN": 45.7, "PBEsol": -7.0, "LDA": 22.0, "one-shot HSE06": -17.0, "HSE06": -16.0}, "its_own_crystal's_part_of_that_meV_per_cation": {"r²SCAN+rVV10": -4.3, "r²SCAN": -42.5, "PBEsol": -63.4, "LDA": -35.8, "one-shot HSE06": -90.5, "HSE06": -91.7}, "coverage": "3.43 × (NH3 taken up) per nm²", "energy_of_the_change_from_the_bare_film_eV": {"for": "each (NH3 taken up)", "r²SCAN+rVV10": -1.437, "r²SCAN": -1.271, "PBEsol": -1.258, "LDA": -1.634, "one-shot HSE06": -1.121, "HSE06": -1.133, "methods_agree_on_the_sign": "yes"}}, "r²SCAN+rVV10_stress": {"about": "The film's stress beyond its crystal's, as the mean of its two faces. It's positive where a face would shrink, and x is along the cell's first axis.", "surface_stress_N_per_m": {"xx": -1.86, "yy": 0.6, "xy": -0.4}}, "levels_eV": {"the_top's_vacuum_over_the_bottom's": {"r²SCAN+rVV10": 0.01, "r²SCAN": 0.01, "PBEsol": 0.01, "LDA": 0.01, "HSE06": 0.01}, "about_the_edges": "Against the vacuum beside each face. The film's own edges are its last filled and first empty levels, wherever in the film they lie. The crystal's edges are those of the bulk, placed by the mean potential at the middle layers' cations, so they leave out surface states and confinement.", "the_film's_own_edges": {"r²SCAN+rVV10": {"top": {"ionisation_energy": 6.25, "electron_affinity": 3.53}, "bottom": {"ionisation_energy": 6.24, "electron_affinity": 3.52}, "gap": 2.71}, "one-shot HSE06": {"top": {"ionisation_energy": 6.95, "electron_affinity": 2.71}, "bottom": {"ionisation_energy": 6.94, "electron_affinity": 2.7}, "gap": 4.24}, "HSE06": {"top": {"ionisation_energy": 6.98, "electron_affinity": 3.12}, "bottom": {"ionisation_energy": 6.97, "electron_affinity": 3.11}, "gap": 3.86}}, "the_crystal's_edges": {"r²SCAN+rVV10": {"top": {"ionisation_energy": 6.27, "electron_affinity": 3.73}, "bottom": {"ionisation_energy": 6.26, "electron_affinity": 3.72}, "gap": 2.54}, "one-shot HSE06": {"top": {"ionisation_energy": 6.97, "electron_affinity": 2.91}, "bottom": {"ionisation_energy": 6.96, "electron_affinity": 2.9}, "gap": 4.06}, "HSE06": {"top": {"ionisation_energy": 7.01, "electron_affinity": 3.34}, "bottom": {"ionisation_energy": 7.0, "electron_affinity": 3.32}, "gap": 3.68}}, "change_in_the_crystal's_ionisation_energy_from_the_bare_film_as_the_faces'_mean": {"r²SCAN+rVV10": -1.9, "one-shot HSE06": -1.91, "HSE06": -1.94, "methods_agree_on_the_sign": "yes"}}, "r²SCAN+rVV10_structure": {"about": "Coordinations are Hoppe's effective ones, with their weighted bond lengths. An anion's charge is Bader's, with its hydrogens'. A face's anions are those down to 1.2 Å under its outer layer of cations.", "space_group_within_0.05_A": "P-1", "its_cut_leaves_two_like_faces": true, "the_crystal": {"coordination": 6.0, "bond_A": 1.945, "bader_charge_e": 2.36, "anions": ["4 O on 3 cations at 1.95 Å, -1.18 e"]}, "layers_of_cations_from_the_top": {"coordination": [4.8, 5.9, 5.9, 5.9, 5.9, 4.8], "bond_A": [1.9, 1.939, 1.944, 1.944, 1.939, 1.9], "bader_charge_e": [2.27, 2.35, 2.35, 2.35, 2.35, 2.27]}, "spacings_between_them_A": [2.288, 2.324, 2.317, 2.324, 2.287], "their_changes_from_the_crystal's_percent": [-1.8, -0.2, -0.5, -0.2, -1.8], "each_face's_anions_and_any_foreign_ones_inside": {"top": ["1 NH3 on 1 cation at 2.23 Å, +0.09 e", "2 O on 2 cations at 1.87 Å, -1.13 e", "2 O on 3 cations at 1.95 Å, -1.16 e"], "bottom": ["1 NH3 on 1 cation at 2.23 Å, +0.09 e", "2 O on 2 cations at 1.87 Å, -1.13 e", "2 O on 3 cations at 1.95 Å, -1.16 e"]}, "cell_A": [[5.338, 0.0, 0.0], [0.0, 5.462, 0.0], [0.0, 0.0, 30.4]], "fractional_positions": {"H": "0.2118 0.5528 0.7702; 0.1956 0.2811 0.7477; 0.4286 0.4647 0.7344; 0.8266 0.4530 0.2656; 0.0595 0.6367 0.2523; 0.0435 0.3651 0.2298", "N": "0.2405 0.4594 0.7418; 0.0146 0.4584 0.2582", "O": "0.9656 0.8967 0.7238; 0.7438 0.3921 0.7199; 0.0079 0.2698 0.6564; 0.7542 0.7723 0.6552; 0.4892 0.1437 0.6496; 0.2543 0.6478 0.6489; 0.5054 0.5217 0.5830; 0.2503 0.0247 0.5825; 0.0051 0.4032 0.5700; 0.7451 0.9041 0.5693; 0.0038 0.7715 0.5063; 0.7534 0.2730 0.5059; 0.5018 0.6447 0.4941; 0.2513 0.1461 0.4937; 0.5102 0.0136 0.4307; 0.2499 0.5145 0.4301; 0.0049 0.8931 0.4175; 0.7494 0.3961 0.4170; 0.0005 0.2700 0.3511; 0.7660 0.7741 0.3504; 0.5006 0.1452 0.3449; 0.2473 0.6477 0.3437; 0.5112 0.5254 0.2802; 0.2893 0.0207 0.2762", "Ti": "0.9713 0.6077 0.6927; 0.7833 0.1087 0.6870; 0.4876 0.8357 0.6157; 0.2643 0.3412 0.6134; 0.9929 0.0857 0.5386; 0.7604 0.5906 0.5376; 0.4947 0.3272 0.4624; 0.2622 0.8320 0.4614; 0.9907 0.5766 0.3866; 0.7673 0.0820 0.3843; 0.4717 0.8088 0.3131; 0.2835 0.3098 0.3073"}}, "run_times": ["a crystal's r²SCAN+rVV10 relaxation in VASP, with steps from PET-MAD, 2 runs (6 atoms): 218 to 370 s each on 8 vCPUs (AMD EPYC, Intel Xeon).", "a search of the faces with the learned potential PET-MAD, 5 runs (36 to 44 atoms): 143 to 312 s each on 16 vCPUs (AMD EPYC, Intel Xeon).", "a film's r²SCAN+rVV10 relaxation in VASP, with steps from PET-MAD, 2 runs (36 to 44 atoms): 870 to 891 s each on 16 vCPUs (AMD EPYC).", "relaxations with the learned potential PET-MAD (44 atoms): 43 s on 8 vCPUs (Intel Xeon).", "a film's single points in VASP, in r²SCAN+rVV10, r²SCAN, PBEsol and the LDA, with Bader's charges by critic2, 2 runs (36 to 44 atoms): 1,056 to 1,109 s each on 16 vCPUs (AMD EPYC).", "a film's one-shot HSE06 single point in VASP, after one in r²SCAN+rVV10, 2 runs (36 to 44 atoms): 437 to 519 s each on 16 vCPUs (AMD EPYC).", "a film's HSE06 single point in VASP, after one in r²SCAN+rVV10, 2 runs (36 to 44 atoms): 3,594 to 3,870 s each on 32 vCPUs (AMD EPYC).", "a crystal's single points in VASP, in r²SCAN+rVV10, r²SCAN, PBEsol and the LDA, with Bader's charges by critic2, 3 runs (6 atoms): 137 to 302 s each on 8 vCPUs (AMD EPYC).", "a crystal's one-shot HSE06 single point in VASP, after one in r²SCAN+rVV10, 3 runs (6 atoms): 66 to 351 s each on 8 vCPUs (AMD EPYC, Intel Xeon).", "a crystal's HSE06 single point in VASP, after one in r²SCAN+rVV10, 2 runs (6 atoms): 801 to 1,172 s each on 16 vCPUs (AMD EPYC).", "a crystal's HSE06 single point in VASP, after one in r²SCAN+rVV10 (6 atoms): 2,179 s on 32 vCPUs (AMD EPYC).", "a molecule's r²SCAN+rVV10 relaxation in VASP, and its single points in the other functionals (4 atoms): 344 s on 16 vCPUs (Intel Xeon)."]}